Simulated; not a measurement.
{"formula": "Sr8SnBi5", "space_group": "I-4", "property": "relaxed structure and formation energy", "method": {"name": "r²SCAN+rVV10", "program": "dft"}, "notes": ["A learned potential took the relaxation's first steps, and DFT finished it. No distortion of lower symmetry was looked for, except any that an order of spins or orbitals brings, so the crystal may be unstable against one.", "The values with spin–orbit coupling rest on a further run, with no atom moved and the spins started along c. All the others leave it out.", "The hull is built from a list of measured and predicted phases of these elements, in the same method. Most of those were relaxed by a learned potential and then loosely by DFT, which in a few left the potential's cell as it was.", "Without spin–orbit coupling, which lowers free atoms of Tl, Pb, Bi and Po, the cohesive energy is too high.", "A label such as Sr1 counts that element's sites, in the structure's order.", "The formation energy is relative to fcc Sr (ferromagnetic in r²SCAN+rVV10, unlike the real metal; the moments lower that metal by about 8 meV per Sr atom), grey Sn and rhombohedral Bi.", "Our list of phases has no other structure of this formula, so none was compared.", "r²SCAN+rVV10 can give a metal moments that are too large, or that the real one lacks, and can choose the wrong order."], "caution": "Some of these results are doubtful; see the notes after them.", "values": {"formation_energy_eV_per_atom": -1.018, "energy_above_hull_meV_per_atom": 58, "cohesive_energy_eV_per_atom": 3.29, "band_gap_eV": 0.0, "states_at_fermi_level_per_eV_per_atom": 0.12, "unenhanced_sommerfeld_coefficient_mJ_per_K2_per_mol_of_atoms": 0.29, "density_g_per_cm3": 5.98, "volume_Å3_per_atom": 37.0, "magnetic_order": "antiferromagnetic", "kind_of_order_is_decided_in_this_method": true, "net_moment_μB_per_formula_unit": 0.0, "formation_energy_with_spin_orbit_eV_per_atom": -1.017, "band_gap_with_spin_orbit_eV": 0.0, "states_at_fermi_level_with_spin_orbit_per_eV_per_atom": 0.51, "dimensions_of_bonding": 3, "is_polar": false, "nearest_neighbours_Å": {"Sr–Bi": 3.36, "Sr–Sn": 3.48}, "neighbours": {"Sr1": "5 Bi at 3.36 to 3.62 Å, 1 Sn at 3.48 Å and 3 Sr (1 at 3.75, 1 at 3.84 and 1 at 3.93 Å)", "Sr2": "5 Bi at 3.36 to 3.70 Å, 1 Sn at 3.70 Å and 3 Sr (1 at 3.84, 1 at 3.93 and 1 at 3.99 Å)", "Sn": "8 Sr (4 at 3.48 and 4 at 3.70 Å)", "Bi1": "8 Sr (4 at 3.36 and 4 at 3.56 Å)", "Bi2": "8 Sr at 3.36 to 3.70 Å"}, "lowest_mixture_of_other_formulas": [{"formula": "Sr4Bi3", "space_group": "Pbam", "share_of_atoms": 0.5, "formation_energy_eV_per_atom": -1.121, "structure_is_by_analogy": true}, {"formula": "Sr3Bi2", "space_group": "R-3", "share_of_atoms": 0.357, "formation_energy_eV_per_atom": -1.116, "structure_is_by_analogy": true}, {"formula": "SrSn", "space_group": "Cmcm", "share_of_atoms": 0.143, "formation_energy_eV_per_atom": -0.819, "structure_is_from": "the Materials Project"}], "energy_above_that_mixture_meV_per_atom": 58}, "structure": {"cell": {"a": 10.144, "c": 10.069}, "sites": [["Sr", "8g", 0.074, 0.3308, 0.9499], ["Sr", "8g", 0.0739, 0.1823, 0.31], ["Sn", "2a", 0, 0, 0], ["Bi", "2c", 0, 0.5, 0.25], ["Bi", "8g", 0.1313, 0.2511, 0.631]], "relaxed_in": "r²SCAN+rVV10", "before_relaxation": {"source": "a calculated one from the Alexandria database", "space_group": "I-4", "cell": {"a": 10.234, "c": 10.167}, "sites": [["Sr", "8g", 0.0729, 0.3272, 0.9501], ["Sr", "8g", 0.0737, 0.1804, 0.3067], ["Sn", "2a", 0, 0, 0], ["Bi", "2c", 0, 0.5, 0.25], ["Bi", "8g", 0.129, 0.2505, 0.6298]]}}, "notes_on_the_results": {"notes": ["The states at the Fermi level are averaged over about 0.1 eV. Its bands overlap so little that this average may be what gives it most of them, so they and the Sommerfeld coefficient are only rough.", "The Sr₄Bi₃ in the mixture lies 22 meV per atom below a measured form, which is in space group I-43d (COD 4344124).", "Any gap is under 0.05 eV, as the valence and conduction bands touch or nearly do. They are at most 0.03 eV apart.", "With spin–orbit coupling it has no gap, as the valence and conduction bands overlap by at least 0.06 eV. Spin–orbit coupling's change in the states at the Fermi level is so large that it may come from a sharp peak in the density of states, and is then unreliable.", "Its bands, in r²SCAN+rVV10, touch or overlap only slightly, and that functional can close a real gap.", "Spin–orbit coupling takes its largest spin moment from 0.73 to 0.49 μB."], "on_the_method": {"known_error": "On compounds with a large volume per atom in our tests, it missed measured formation enthalpies by 0.06 eV per atom and volumes by 1.7% on average. Its competing phases and elements may have used any of our builds. Put on one zero, their energies agreed within 0.13 meV per atom in nine of ten, but about one magnetic run in fifty ended in another state."}}, "run_times": {"relaxation_and_ground_state": ["The learned potential PET-MAD, first guess at the structure, which DFT may not use (14 atoms): 12 s on 4 vCPUs (AMD EPYC).", "r²SCAN+rVV10 single point, 2 runs (14 atoms): 16 s (4×4×4 k-mesh, light settings) and 44 s (3×3×3 k-mesh, spin-polarised) on 4 vCPUs (AMD EPYC).", "r²SCAN+rVV10 single point, 4 runs (spin-polarised, light settings): from 11 s (14 atoms, 4×4×4 k-mesh) to 44 s (28 atoms, 32 k-points) on 16 vCPUs (AMD EPYC), summing to 93 s.", "r²SCAN+rVV10 relaxation, 4 runs (spin-polarised): from 38 s (14 atoms, 192 k-points, 2 steps) to 63 s (28 atoms, 36 k-points, 6 steps) on 16 vCPUs (AMD EPYC), summing to 3.4 min.", "r²SCAN+rVV10 single point with band energies, 3 runs (28 atoms, 96 k-points, spin-polarised): from 61 s (bands at 6 k-points) to 1.8 min (bands at 47 k-points) on 16 vCPUs (AMD EPYC), summing to 4.6 min.", "r²SCAN+rVV10 single point with density of states (28 atoms, 3×3×3 k-mesh, 6×6×6 k-mesh for the density of states, spin-polarised): 2.5 min on 16 vCPUs (AMD EPYC).", "r²SCAN+rVV10+SOC single point with density of states (28 atoms, 3×3×3 k-mesh, 6×6×6 k-mesh for the density of states): 27 min on 16 vCPUs (AMD EPYC).", "r²SCAN+rVV10+SOC single point with band energies (28 atoms, 3×3×3 k-mesh, bands at 9 k-points): 1.8 min on 16 vCPUs (AMD EPYC).", "Together these used 11 vCPU-hours."]}}